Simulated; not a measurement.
{"material": "amorphous In₅₉Al₃₂Zn₉ oxide", "nominal_atomic_percent": {"Al": 13.03, "In": 24.03, "O": 59.27, "Zn": 3.67}, "how_its_cells_were_made": "The learned potential PET-MAD-S 1.6 cooled 6 melts of about 100 atoms (starting temperature 3300 to 3800 K) at 72 to 83 K/ps, with its pressure corrected to DFT's, to 45% of their starting temperature, and then to 300 K in a few ps. VASP, in r²SCAN+rVV10 without spin, then relaxed each glass's atoms and volume at 0 K. Springs kept the hot anions from pairing. So fast a quench leaves more disorder than a real glass has, and the composition may really crystallise or unmix.", "cell": "Number 3 of 6. One cell's values scatter about the glass's.", "atoms_in_the_cell": {"Al": 13, "In": 25, "O": 60, "Zn": 3}, "structure": {"method": "A learned potential's quench, last relaxed in r²SCAN+rVV10 by our DFT code.", "cubic_cell_side_angstrom": 10.682, "positions_angstrom": {"Al": [[5.38, 2.35, 9.45], [1.2, 4.46, 0.63], [4.91, 7.72, 9.57], [1.25, 9.09, 8.9], [1.07, 5.68, 3.68], [3.55, 5.03, 5.73], [7.06, 5.28, 8.54], [3.86, 2.07, 6.75], [9.37, 6.97, 2.1], [3.81, 9.52, 7.25], [5.95, 2.9, 4.92], [0.06, 1.31, 9.31], [2.63, 2.31, 9.57]], "In": [[6.48, 10.44, 9.72], [7.5, 8.87, 4.21], [3.65, 3.62, 2.04], [3.81, 5.03, 9.03], [8.6, 2.74, 10.67], [9.31, 9.73, 1.15], [1.18, 0.56, 6.4], [0.44, 1.59, 1.77], [9.31, 9.02, 7.33], [1.99, 7.31, 0.86], [1.21, 6.94, 6.76], [6.14, 5.87, 3.72], [6.43, 1.26, 2.06], [3.48, 0.95, 3.92], [0.36, 8.91, 4.06], [6.4, 0.28, 6.38], [1.04, 3.65, 6.55], [9.09, 1.23, 4.66], [3.11, 10.64, 0.7], [8.94, 5.74, 5.88], [5.42, 8.71, 1.58], [6.69, 5.08, 0.8], [3.59, 8.22, 4.21], [5.95, 7.52, 6.62], [9.89, 6.05, 9.23]], "O": [[9.73, 0.84, 0.22], [2.38, 2.15, 5.7], [2.47, 1.86, 2.32], [8.24, 4.88, 9.95], [9.73, 2.33, 3.11], [5.9, 1.14, 8.19], [2.03, 4.71, 4.89], [10.06, 5.19, 4.16], [6.21, 7.22, 0.06], [1.25, 2.48, 8.39], [6.66, 1.67, 10.59], [7.17, 9.95, 1.12], [10.25, 2.24, 6.13], [5.79, 7.99, 3.42], [8.09, 6.84, 8.24], [1.92, 4.89, 2.21], [1.76, 9.15, 10.55], [4.69, 9.39, 10.45], [5.81, 4.13, 9.62], [4.65, 3.68, 5.93], [2.71, 5.4, 7.27], [9.1, 8.44, 3.06], [7.72, 4.5, 7.12], [7.5, 3.24, 1.69], [7.39, 0.25, 3.77], [10.57, 3.38, 0.67], [5.5, 6.27, 8.27], [7.99, 5.92, 2.29], [10.57, 5.27, 7.29], [3.32, 8.24, 2.15], [4.69, 9.14, 5.76], [0.33, 10.49, 8.27], [5.08, 2.53, 3.28], [4.6, 10.67, 2.3], [4.91, 1.3, 5.47], [8.23, 9.59, 9.07], [10.14, 10.27, 5.53], [2.37, 8.58, 7.59], [9.33, 7.7, 0.46], [5.0, 5.21, 2.03], [0.85, 5.9, 10.43], [0.08, 7.84, 8.5], [5.2, 8.83, 8.17], [0.28, 10.23, 2.39], [7.45, 9.26, 6.29], [2.25, 10.05, 4.68], [9.24, 2.15, 8.81], [3.5, 6.8, 10.06], [3.22, 0.46, 7.46], [4.5, 6.39, 5.15], [7.08, 4.15, 4.35], [0.44, 6.94, 2.41], [1.55, 1.17, 10.45], [4.08, 1.62, 10.44], [7.33, 6.88, 5.2], [1.71, 7.26, 4.64], [3.89, 2.93, 8.34], [10.05, 7.66, 5.87], [7.4, 2.01, 5.79], [2.72, 3.85, 10.58]], "Zn": [[8.71, 4.01, 3.15], [8.6, 2.81, 7.19], [7.84, 7.89, 9.91]]}}, "density": {"method": "The volume that VASP's r²SCAN+rVV10 gave after the learned potential's quench.", "known_error": "It was 4% from the measured density (root mean square) in 45 oxide glasses and dense films.", "g_per_cm3": 5.96}, "thermal_conductivity": {"method": "Calculated by the harmonic theory of Allen and Feldman, in r²SCAN+rVV10 without spin, by our plane-wave PAW DFT code. That relaxed the cell's atoms again at its volume, to 0.003 eV/Å, and found its force constants by perturbation theory, at 500 eV and Γ. They were interpolated to 4×4×4 wavevectors, with the long-ranged forces of the Born charges. A mode's diffusivity sums its couplings to the others by the heat flux, and we gave that sum's delta function a Gaussian's standard deviation of 1.2 meV, which is four spacings of the lower half of the modes. The modes have Bose–Einstein statistics, and the structure is frozen at every temperature. Anharmonicity, the long free paths of sound waves, any electrons' heat and a film's interfaces are left out.", "known_error": "It usually reads low, and it failed its check on films. For about 55 bulk oxide glasses at room temperature, it gave a median 0.8 of the measured value, and 0.65 to 1.1 for eight in ten. About a quarter of those were measured as diffusivities, which we multiplied by our own heat capacities. For 19 oxide and nitride films the median was 0.8 too, but that range was 0.5 to 1.6, and it predicted the changes between one laboratory's films no better than assuming none. In–Zn and In–Ga–Zn oxides read 0.45 to 0.75, and no oxide of Hf or Zr could be checked. Other temperatures are nearly unchecked, and the cold values can be much lower still, as Si₃N₄'s was at 100 K.", "at_300_k_w_per_m_k": 0.863, "along_x_y_and_z_at_300_k_w_per_m_k": [0.87, 0.893, 0.826], "by_temperature_w_per_m_k": {"100 K": 0.428, "150 K": 0.594, "200 K": 0.716, "250 K": 0.802, "300 K": 0.863, "400 K": 0.938, "500 K": 0.98, "600 K": 1.0}}, "dielectric_response": {"method": "Perturbation theory in r²SCAN+rVV10 by our DFT code, on a shifted 2×2×2 mesh, with the ions' part from the harmonic modes at Γ. One soft mode can dominate that part in a cell.", "known_error": "These weren't themselves checked against measurements. In 356 oxide cells both constants were a median 2% above those of a method in VASP, whose static constant erred by about 25% against measured oxides. That one was 1.6 to 1.8 times too high for five of nine films with much La or Zr, and only 0.4 to 0.6 of the four highest measured constants, those of Nb₂O₅, SrTa₂O₆, LaLuO₃ and a bismuth borate.", "electronic_dielectric_constant": 4.0, "static_dielectric_constant": 14.3, "mean_born_charges_e": {"Al": 2.82, "In": 3.27, "O": -2.08, "Zn": 2.08}}, "run_times": ["r²SCAN+rVV10 relaxation, perturbation theory with a field and Allen–Feldman sums in our DFT code (101 atoms): 543 s on 16 vCPUs (AMD EPYC)."]}